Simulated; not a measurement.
{"formula": "CdIn4Sb4S", "space_group": "R3m", "property": "surface energy and work function", "of": {"face": "(0 0 0 1)", "terminations": ["Cd, with S at 0.73 Å beneath it as cut", "Sb, with In at 0.96 Å, Sb at 3.79 Å, In at 4.76 Å, Sb at 7.59 Å, In at 8.56 Å and Sb at 11.39 Å beneath it as cut"]}, "method": {"name": "r²SCAN+rVV10 on a slab", "program": "dft", "known_error": "In our r²SCAN tests, work functions were 0.2 eV too low on average and up to 0.7 (37 faces of 16 crystals), and five elements' mean surface energies within 21% of measurement; compounds' are untested."}, "notes": ["The surface stress is rough: in our test on one face of a metal, it went from 0.8 to 1.9 N/m with the mesh and the thickness.", "The cut breaks 5.6 Cd–Sb (2.77 Å) bonds per nm², for the two new faces together.", "The slab's two sides differ, so its energy and stress are their means, and any pair of numbers is in the order of the terminations.", "The slab is bare and stoichiometric. A learned potential (PET-OMat) chose its cut and starting positions, from which r²SCAN+rVV10 relaxed it, with its middle held. A reconstruction may have been missed, and no other thickness was tried.", "The values leave out spin–orbit coupling."], "caution": "The crystal's structure or ground state is in some doubt; see the notes after the results.", "structure": {"cell": {"a": 4.547, "c": 55.059}, "sites": [["Cd", "3a", 0, 0, 0], ["In", "3a", 0, 0, 0.1965], ["In", "3a", 0, 0, 0.3922], ["In", "3a", 0, 0, 0.5988], ["In", "3a", 0, 0, 0.7942], ["Sb", "3a", 0, 0, 0.1451], ["Sb", "3a", 0, 0, 0.5474], ["Sb", "3a", 0, 0, 0.7428], ["Sb", "3a", 0, 0, 0.9496], ["S", "3a", 0, 0, 0.3467]], "relaxed_in": "r²SCAN+rVV10", "starting_structure": "a calculated one, made by putting other elements into a structure from the Materials Project or the Crystallography Open Database and relaxing it with the learned potential PET-OMat", "slab": {"atoms": 10, "thickness_A": 18.4, "surface_cell": {"a": 4.55, "b": 4.55, "gamma": 120.0}}}, "values": {"mean_surface_energy_J_per_m2": 0.86, "work_function_eV": [3.04, 5.7], "mean_tensile_surface_stress_averaged_over_directions_N_per_m": -0.1, "outer_atoms_move_out_from_slab_middle_A": [{"Cd": -0.61}, {"Sb": 0.15}]}, "ground_state": {"method": "r²SCAN+rVV10", "program": "dft", "energy_above_hull_meV_per_atom": 36, "magnetic_order": "none"}, "notes_on_the_results": {"notes": ["The remaining notes are on the crystal's structure and ground state.", "The ground state's bands, in r²SCAN+rVV10, touch or overlap only slightly, and that functional can close a real gap."]}, "run_times": {"this_property": ["The learned potential PET-OMat, first guess at the structure, which DFT may not use (10 atoms): 11 s on 4 vCPUs (AMD EPYC).", "The learned potential PET-OMat, screening and relaxations of candidate slabs, 3 runs (at most 112 atoms): from 31 s (1 face) to 5.7 min (14 faces) on 16 vCPUs (AMD EPYC), summing to 8.2 min.", "r²SCAN+rVV10 relaxation in a fixed cell (50 atoms, 10 k-points, cell with vacuum, 4 steps): 2.1 min on 16 vCPUs (AMD EPYC).", "r²SCAN+rVV10 single point, 2 runs: 38 s (10 atoms, 609 k-points) and 1.7 min (50 atoms, 21 k-points, cell with vacuum) on 16 vCPUs (AMD EPYC).", "r²SCAN+rVV10 single point with band energies (50 atoms, 21 k-points, bands at 11 k-points, cell with vacuum): 3.0 min on 16 vCPUs (AMD EPYC).", "r²SCAN+rVV10 relaxation in a fixed cell, 4 runs (cell with vacuum): from 14 s (10 atoms, 64 k-points, 5 steps) to 8.7 min (60 atoms, 8 k-points, 18 steps) on 16 vCPUs (AMD EPYC), summing to 21 min.", "r²SCAN+rVV10 single point (10 atoms, 144 k-points, cell with vacuum): 20 s on 4 vCPUs (AMD EPYC).", "r²SCAN+rVV10 single point, 5 runs: from 23 s (10 atoms, 576 k-points) to 3.4 min (60 atoms, 18 k-points, cell with vacuum) on 16 vCPUs (AMD EPYC), summing to 12 min.", "r²SCAN+rVV10 single point with band energies, 2 runs (60 atoms, 18 k-points, bands at 10 k-points, cell with vacuum): 4.3 to 4.5 min each on 16 vCPUs (AMD EPYC).", "Together these used 15 vCPU-hours.", "These runs were for 5 cuts of its faces together."]}}